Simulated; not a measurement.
{"material": "amorphous SiO₂/largely crystalline HfO₂ with an oxide layer of 75% Yb and 25% Ta", "family": "dipole layers between amorphous silica and largely crystalline hafnia", "design": {"dopant": "Yb", "codopant": "Ta", "share": 25}, "added_cations_1e14_per_cm2": {"Ta": 1.81, "Yb": 5.44}, "method": "Learned potentials made this structure. NEP89 quenched the two films, and PET-MAD relaxed them, and then, with every mass set to 25 u, melted the middle of the stack at 5000 K, held it at 3200 K for 4.5 ps, cooled it to 1400 K in 9 ps and then to 100 K, and relaxed it. r²SCAN in VASP at 420 eV (PAW, Γ point, dipole correction) then relaxed it for up to 12 steps, towards 0.12 eV/Å. Atoms tagged 0 stayed where the potentials put them, and those tagged 2 moved as one body. A threshold shift is the vacuum step of a blank, which is the same stack with a layer of HfO₂, less this stack's. The learned potential is poor for open 4f shells, so it melted Lu in place of Yb, and only the DFT relaxation tells the two apart. There Yb is trivalent, with its 4f electrons held in the core, so their levels are left out of the gap. Our DFT code has no PAW file of Eu, Gd or Yb with 4f in the core, so VASP calculated these cells. The undoped ones are our DFT code's.", "check_against_measurements": "This method missed its check: for six elements, differences between mean shifts were 0.32 V off, where 0.25 was allowed and predicting no change gives 0.44. That supports a large change's direction, and not its size. The other quantities are unchecked. No measured shift was compared for Yb.", "limits": "There is no silicon channel, gate metal or fixed charge, and the layer was put at the interface by hand. The potentials have no explicit long-range electrostatics. PET-MAD's energies favour large dipoles more than r²SCAN's do, so it probably exaggerates differences between layers. The slab's free faces can set its gap. The melt's height is fixed by an assumed volume for each oxide, which the added thickness mostly repeats.", "note": "This is one small glass. Its step scatters from glass to glass by 0.6 to 1.2 V, depending on the layer, so only the mean of many is a prediction. A state's shares are of its weight inside VASP's PAW spheres, and another division would give other shares.", "zero_of_the_shifts": "The blank only adds HfO₂ to HfO₂, which should shift nothing, yet its vacuum step lies 0.26 ± 0.05 V from that of the stack with no layer, for an unknown cause. So the zero of these shifts is unsure by about that much, and those from the blank were mostly more negative than the measured ones.", "threshold_shift_of_all_cells_V": {"mean": 0.003, "standard_error": 0.075, "cells": 128, "mean_from_the_stack_with_no_layer": 0.268}, "r2SCAN": {"vacuum_step_hafnia_less_silica_eV": -1.886, "slab_gap_eV": 3.956, "highest_filled_state_shares": {"O": 0.86, "Si": 0.0, "Hf": 0.01, "Yb": 0.13, "Ta": 0.0}, "lowest_empty_state_shares": {"O": 0.13, "Si": 0.0, "Hf": 0.21, "Yb": 0.06, "Ta": 0.61}, "threshold_shift_V": 0.19, "largest_force_left_eV_per_angstrom": 0.15, "dopants": {"Ta": {"effective_coordination_number": 4.85, "oxygen_bond_angstrom": 1.941, "share_of_its_oxygens_on_Si": 0.2, "share_of_its_oxygens_on_Hf": 0.6}, "Yb": {"effective_coordination_number": 4.66, "oxygen_bond_angstrom": 2.171, "share_of_its_oxygens_on_Si": 0.5, "share_of_its_oxygens_on_Hf": 0.46}}, "Si_O_Si_bridges": 41, "oxygens_on_one_Si": 14, "O_O_bonds": 0}, "structure_from_the_learned_potentials": {"cell_angstrom": [10.5, 10.5, 29.0], "elements": "O O O O O Si Si O O O O O O O Si O O Si O O O Si Si Si Si O O Si O O O Si O Si O O O O O O O Si O O O Si O Si O O Si Si O O Si O Si O O Si Si O O O Si O Si O O Si O Si O O O O Hf Hf O Hf Hf O O O O O O O O Hf O O Hf Hf O Hf O Hf Hf O O O Hf O Hf Hf O Hf O Hf O O O O Hf O Hf Hf O Hf O Hf O Hf O O O O O O O O O O O O O O O Hf Hf Hf O O O Yb O Yb O Yb O O Yb Ta Yb O Yb O O O O O Ta O O O", "tags": "0001000011000001111000010111010011111001001001101011111011010011100111102112122122111112222121222111112112221121221212221112111222121122212121121111111111111111111111", "positions_angstrom": [[8.595, 2.858, 5.034], [7.49, 2.323, 7.344], [4.572, 2.184, 7.629], [1.505, 8.609, 14.012], [8.938, 7.068, 8.286], [7.246, 3.088, 5.935], [4.482, 1.883, 6.04], [7.182, 4.684, 6.218], [5.717, 2.709, 9.858], [1.874, 10.353, 9.918], [0.291, 10.341, 7.699], [3.583, 8.041, 5.582], [9.866, 8.601, 5.993], [5.073, 6.066, 6.146], [10.054, 2.414, 5.636], [6.367, 4.565, 11.735], [0.151, 4.213, 11.238], [4.376, 2.059, 9.217], [3.042, 5.591, 10.099], [5.875, 2.416, 5.356], [7.478, 7.368, 6.184], [3.532, 6.531, 6.186], [8.811, 2.454, 8.266], [2.243, 8.509, 15.463], [6.568, 6.095, 6.721], [9.02, 3.734, 9.204], [9.936, 7.865, 12.448], [3.215, 7.09, 10.93], [2.935, 6.519, 7.707], [3.695, 8.32, 10.011], [10.207, 0.818, 5.298], [3.209, 9.513, 6.17], [4.18, 6.706, 12.126], [9.639, 9.306, 11.689], [0.447, 10.185, 12.136], [3.091, 2.838, 9.806], [9.005, 1.148, 9.19], [2.65, 5.409, 5.373], [6.499, 6.269, 8.342], [4.358, 0.434, 9.497], [4.184, 0.282, 5.794], [2.167, 3.931, 5.914], [0.736, 5.494, 9.053], [8.343, 9.506, 7.811], [10.048, 2.59, 7.246], [7.753, 6.721, 9.386], [4.626, 2.409, 12.178], [9.527, 10.202, 8.708], [7.619, 3.946, 14.354], [0.786, 3.398, 5.21], [0.963, 7.521, 12.925], [1.776, 0.329, 11.471], [9.694, 9.308, 10.064], [7.048, 7.613, 10.485], [10.012, 4.847, 9.882], [2.064, 4.099, 7.548], [3.283, 9.737, 9.319], [3.263, 10.386, 11.984], [1.741, 9.798, 5.574], [6.051, 2.993, 11.422], [8.673, 8.107, 7.017], [3.147, 9.31, 7.772], [8.277, 9.888, 12.282], [3.61, 0.991, 14.182], [7.087, 10.052, 13.385], [3.262, 2.797, 5.509], [2.335, 5.307, 8.619], [8.758, 5.791, 10.38], [7.405, 2.254, 11.848], [4.334, 0.862, 12.726], [5.742, 0.139, 12.686], [0.245, 10.005, 6.109], [3.979, 2.706, 23.899], [7.979, 2.946, 19.679], [6.629, 6.226, 16.644], [1.537, 2.706, 23.96], [9.17, 1.152, 19.858], [2.687, 4.455, 23.534], [9.187, 7.955, 21.945], [9.135, 7.749, 19.823], [0.098, 6.204, 22.435], [9.228, 9.71, 23.895], [10.454, 6.191, 20.275], [10.297, 4.406, 18.127], [2.784, 6.241, 19.349], [2.32, 9.224, 19.348], [4.89, 7.883, 18.179], [9.227, 2.709, 23.898], [6.786, 2.707, 23.952], [2.686, 0.955, 23.533], [6.467, 0.958, 22.134], [2.443, 3.501, 18.934], [7.933, 4.457, 23.526], [3.893, 4.446, 19.807], [1.537, 9.703, 23.958], [0.1, 2.707, 22.429], [9.189, 0.963, 21.942], [0.827, 9.646, 18.265], [6.112, 9.733, 18.358], [5.174, 9.522, 20.204], [7.199, 3.339, 16.812], [9.835, 2.549, 13.589], [2.686, 7.954, 23.535], [10.414, 2.722, 20.342], [1.029, 2.803, 17.659], [5.348, 6.207, 22.425], [6.462, 4.458, 22.136], [7.933, 7.956, 23.527], [5.195, 1.091, 17.697], [6.334, 2.624, 18.582], [3.939, 0.958, 21.948], [10.362, 7.875, 18.185], [6.786, 6.208, 23.951], [3.98, 9.71, 23.905], [5.631, 7.749, 15.388], [3.938, 7.961, 21.948], [3.78, 8.012, 19.876], [7.936, 0.958, 23.525], [1.215, 0.956, 22.144], [0.102, 9.705, 22.428], [5.354, 4.533, 18.33], [9.334, 4.436, 19.866], [2.457, 1.94, 16.45], [5.349, 2.707, 22.426], [7.526, 0.486, 14.605], [2.406, 3.802, 13.824], [4.946, 3.246, 15.399], [1.213, 4.458, 22.148], [1.539, 6.204, 23.966], [3.982, 6.207, 23.902], [9.956, 9.684, 20.117], [6.787, 9.708, 23.953], [1.659, 1.831, 12.058], [5.168, 2.845, 20.238], [9.184, 4.463, 21.943], [3.935, 4.461, 21.945], [9.228, 6.206, 23.907], [7.517, 0.679, 18.786], [1.215, 7.951, 22.146], [6.283, 6.422, 18.616], [5.348, 9.708, 22.43], [4.245, 1.554, 15.972], [7.436, 8.271, 18.936], [6.464, 7.958, 22.136], [6.57, 8.518, 13.742], [2.317, 3.733, 11.54], [5.139, 6.263, 20.327], [8.669, 3.758, 12.388], [1.612, 9.639, 16.438], [8.507, 2.202, 15.255], [3.832, 8.634, 15.27], [1.887, 7.036, 16.116], [1.234, 2.032, 14.326], [2.466, 5.331, 14.983], [1.176, 6.089, 18.031], [1.722, 4.52, 16.455], [6.233, 6.678, 12.184], [6.354, 9.206, 16.467], [7.99, 5.923, 19.559], [4.233, 5.776, 15.373], [10.437, 2.22, 16.063], [0.138, 1.042, 18.414], [6.272, 4.629, 15.494], [6.372, 6.082, 14.219], [1.755, 7.484, 11.509], [1.206, 6.099, 13.666]]}, "structure_after_r2SCAN": {"cell_angstrom": [10.5, 10.5, 29.0], "elements": "O O O O O Si Si O O O O O O O Si O O Si O O O Si Si Si Si O O Si O O O Si O Si O O O O O O O Si O O O Si O Si O O Si Si O O Si O Si O O Si Si O O O Si O Si O O Si O Si O O O O Hf Hf O Hf Hf O O O O O O O O Hf O O Hf Hf O Hf O Hf Hf O O O Hf O Hf Hf O Hf O Hf O O O O Hf O Hf Hf O Hf O Hf O Hf O O O O O O O O O O O O O O O Hf Hf Hf O O O Yb O Yb O Yb O O Yb Ta Yb O Yb O O O O O Ta O O O", "tags": "0001000011000001111000010111010011111001001001101011111011010011100111102112122122111112222121222111112112221121221212221112111222121122212121121111111111111111111111", "positions_angstrom": [[8.595, 2.858, 5.034], [7.49, 2.323, 7.344], [4.572, 2.184, 7.629], [1.77, 8.46, 14.072], [8.938, 7.068, 8.286], [7.246, 3.088, 5.935], [4.482, 1.883, 6.04], [7.182, 4.684, 6.218], [5.834, 2.646, 9.832], [1.978, 10.282, 9.913], [0.291, 10.341, 7.699], [3.583, 8.041, 5.582], [9.866, 8.601, 5.993], [5.073, 6.066, 6.146], [10.054, 2.414, 5.636], [6.573, 4.358, 11.794], [0.19, 4.138, 11.239], [4.466, 2.012, 9.218], [3.104, 5.544, 10.071], [5.875, 2.416, 5.356], [7.478, 7.368, 6.184], [3.532, 6.531, 6.186], [8.811, 2.454, 8.266], [2.525, 8.298, 15.515], [6.568, 6.095, 6.721], [9.031, 3.727, 9.219], [10.18, 7.759, 12.454], [3.419, 7.019, 10.893], [2.935, 6.519, 7.707], [3.856, 8.259, 9.966], [10.207, 0.818, 5.298], [3.209, 9.513, 6.17], [4.411, 6.554, 12.046], [9.811, 9.205, 11.712], [0.613, 10.086, 12.167], [3.202, 2.79, 9.853], [9.007, 1.146, 9.187], [2.65, 5.409, 5.373], [6.499, 6.269, 8.342], [4.466, 0.385, 9.48], [4.184, 0.282, 5.794], [2.167, 3.931, 5.914], [0.752, 5.49, 9.098], [8.343, 9.506, 7.811], [10.048, 2.59, 7.246], [7.762, 6.712, 9.383], [4.835, 2.204, 12.167], [9.527, 10.202, 8.708], [7.92, 3.656, 14.381], [0.786, 3.398, 5.21], [1.207, 7.414, 12.944], [1.915, 0.242, 11.462], [9.754, 9.318, 10.084], [7.062, 7.576, 10.509], [10.022, 4.829, 9.911], [2.064, 4.099, 7.548], [3.393, 9.681, 9.31], [3.39, 10.262, 11.961], [1.741, 9.798, 5.574], [6.219, 2.815, 11.4], [8.673, 8.107, 7.017], [3.147, 9.31, 7.772], [8.474, 9.723, 12.412], [3.854, 0.782, 14.17], [7.197, 9.856, 13.404], [3.262, 2.797, 5.509], [2.335, 5.307, 8.619], [8.79, 5.806, 10.382], [7.551, 2.01, 11.783], [4.527, 0.665, 12.685], [5.89, -0.14, 12.593], [0.245, 10.005, 6.109], [4.33, 2.375, 23.914], [8.351, 2.622, 19.638], [6.895, 5.912, 16.677], [1.889, 2.374, 23.974], [9.523, 0.845, 19.876], [3.038, 4.124, 23.549], [9.538, 7.624, 21.96], [9.476, 7.418, 19.846], [0.45, 5.873, 22.45], [9.579, 9.379, 23.91], [10.805, 5.864, 20.309], [10.681, 4.084, 18.184], [3.162, 5.911, 19.367], [2.669, 8.861, 19.364], [5.245, 7.561, 18.213], [9.578, 2.378, 23.913], [7.137, 2.376, 23.967], [3.037, 0.624, 23.548], [6.818, 0.626, 22.149], [2.809, 3.195, 18.93], [8.284, 4.126, 23.541], [4.252, 4.121, 19.822], [1.888, 9.372, 23.973], [0.451, 2.376, 22.444], [9.541, 0.632, 21.956], [1.151, 9.332, 18.345], [6.462, 9.42, 18.391], [5.519, 9.191, 20.234], [7.496, 3.046, 16.84], [10.034, 2.2, 13.625], [3.037, 7.623, 23.55], [10.751, 2.401, 20.389], [1.391, 2.491, 17.648], [5.699, 5.876, 22.44], [6.814, 4.126, 22.15], [8.285, 7.625, 23.542], [5.558, 0.776, 17.672], [6.672, 2.296, 18.597], [4.29, 0.626, 21.962], [10.702, 7.557, 18.233], [7.138, 5.876, 23.966], [4.331, 9.378, 23.92], [5.914, 7.474, 15.444], [4.289, 7.63, 21.963], [4.14, 7.678, 19.897], [8.287, 0.626, 23.54], [1.566, 0.625, 22.158], [0.453, 9.374, 22.443], [5.707, 4.215, 18.386], [9.69, 4.109, 19.888], [2.818, 1.684, 16.441], [5.7, 2.376, 22.441], [7.484, 0.348, 14.644], [2.586, 3.616, 13.811], [5.242, 2.968, 15.4], [1.564, 4.126, 22.163], [1.89, 5.873, 23.981], [4.333, 5.876, 23.917], [10.309, 9.363, 20.145], [7.138, 9.377, 23.968], [1.813, 1.745, 12.046], [5.535, 2.52, 20.265], [9.535, 4.132, 21.958], [4.286, 4.13, 21.96], [9.579, 5.875, 23.922], [7.86, 0.352, 18.829], [1.566, 7.62, 22.161], [6.64, 6.112, 18.65], [5.699, 9.377, 22.444], [4.593, 1.252, 15.943], [7.769, 7.952, 19.008], [6.815, 7.627, 22.151], [6.735, 8.311, 13.787], [2.373, 3.671, 11.531], [5.511, 5.944, 20.356], [8.883, 3.399, 12.413], [1.891, 9.395, 16.52], [8.756, 1.91, 15.32], [4.129, 8.422, 15.379], [2.162, 6.804, 16.132], [1.504, 1.797, 14.324], [2.706, 5.136, 14.979], [1.518, 5.777, 18.078], [2.021, 4.264, 16.461], [6.466, 6.474, 12.208], [6.761, 8.832, 16.541], [8.37, 5.601, 19.534], [4.498, 5.525, 15.343], [10.739, 1.95, 16.09], [0.499, 0.743, 18.454], [6.559, 4.356, 15.491], [6.679, 5.85, 14.251], [2.002, 7.456, 11.539], [1.477, 5.957, 13.626]]}, "run_times": ["melt and quench of 2 cells with the learned potential PET-MAD, 64 runs (166 atoms): 2,061 to 5,567 s each on 4 vCPUs (AMD EPYC, Intel Xeon).", "r²SCAN relaxation in VASP, 128 runs (166 atoms): 935 to 7,889 s each on 16 vCPUs (AMD EPYC, Intel Xeon).", "HSE06 single point in VASP, 4 runs (166 atoms): 1,552 to 1,945 s each on 16 vCPUs (AMD EPYC)."]}